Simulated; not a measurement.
{"title": "Selective deposition: HfCl₄ [hafnium tetrachloride] on a layer of the inhibitor APTES [(3-aminopropyl)triethoxysilane] on bare W(110)", "layer": {"each_molecule_binds_by": "APTES → SiC₇H₁₈NO₂* + C₂H₅O*", "molecules_in_the_full_cell": 2, "molecules_per_nm2": 1.3, "note": "The layer is taken as given here, whether or not it would form and last at a process's temperature."}, "notation": "A star marks what is bound to the surface, and an inhibitor's group is written as its formula in square brackets.", "series": [{"series": "Selective deposition: HfCl₄ [hafnium tetrachloride] on a layer of APTES [(3-aminopropyl)triethoxysilane] on each surface", "what_changes": "the surface"}, {"series": "Selective deposition: each precursor on a layer of APTES [(3-aminopropyl)triethoxysilane] on bare W(110)", "what_changes": "the precursor"}, {"series": "Selective deposition: HfCl₄ [hafnium tetrachloride] on a layer of each inhibitor on bare W(110)", "what_changes": "the inhibitor"}], "method": {"slab": "The slab was cut from the bulk crystal, with 4 atomic layers. The lowest 2 are held at the bulk's places. Its pattern was then repeated in a wider cell. Learned potentials proposed the layer's packing. For this record DFT relaxed all but the 42 held atoms of the slab's 158 (W₈₄Si₂C₁₈H₄₆N₂O₆), in a periodic cell of 12.94 by 12.94 Å at 118° (1.48 nm²) that is 30 Å high. Those atoms and that height are the full layer's.", "dft": "Plane-wave PAW DFT, with a cutoff of 540 eV (around which the plane waves fade out), a 2×2 mesh of k-points shifted from Γ by 0.5 and 0.5 of a step, Gaussian smearing of 0.2 eV and a dipole correction. Each gas is one molecule in a box, at the same cutoff. Structures were converged on r²SCAN+rVV10's own forces, to 0.05 eV/Å, or at worst 0.1, unless a doubt says otherwise, by our optimiser, in which a learned potential only chooses the next point. Each energy is then a single point with a search for lower electronic states, magnetic ones included. The values in optB88-vdW and rev-vdW-DF2 are such single points on r²SCAN+rVV10's structures, and not those methods' own minima or saddles.", "search": "The structures were proposed by the potential PET-MAD (PET-MAD-S 1.6, learned from r²SCAN without spin), with D3(BJ) added. For binding, the whole precursor was dropped on the layer from up to 32 starts, and the lowest were briefly annealed with the layer. A reaction's own start counts as bound too, unless the potential's way in to it has a hump that would hinder it. A lower start behind such a hump is noted, or listed as a reaction if it binds by over 1.8 eV. Each search's energies count from the lowest, in DFT, of a few forms of the layer alone, among them any lower one that it had itself made. These reactions were searched, unless a note says otherwise: the sort that is fastest on the clean face and up to two others, at the roomiest places that the layer leaves, and the likeliest of a few sorts of attack on the inhibitor. For each, the precursor was lowered into the layer from up to 32 starts, held with its bonds half made, and annealed. The lowest structures were climbed to saddles, or scanned along those bonds. Where the top was low, the precursor was also drawn back out by stages, to look for a higher point on its way in. DFT then converged the best path's top and its products, but didn't follow the path between them. A saddle has a negative curvature in DFT along the reacting bonds, and may have soft unstable motions besides. Where none was reached, the top is a structure that springs held, without the springs' energy, which can lie above or below the true saddle. Where the way in has a top too, the values are for the one whose free energy at 500 K is estimated to be higher, and each rate takes whichever is higher by its own method and temperature. A second learned potential also annealed some of the best structures, and its structure is used where DFT found that clearly lower. A lower pose or path, or another reaction altogether, may exist.", "states": "All of these are r²SCAN+rVV10's, unless a key names another method. An atom's number is its place in the cell, and a bonded neighbour is any atom within about 1.3 times the sum of the covalent radii, which at a saddle can be a mere contact. Energies count from the surface before the step, with any arriving gas far away. The dipole is the whole cell's, and is positive where its positive end is on top. The room above a site is the mean distance to the inhibitors' nearest heavy atom from points 1.5, 3 and 4.5 Å above it, each counted up to 6 Å. Positions are those of the precursor and the atoms that hold it, with the vacuum along +z.", "rates": "Rates are by transition-state theory, from each named method's energies on r²SCAN+rVV10's structures, with a value for each temperature. The spread is the range of the methods' logarithms. rev-vdW-DF2 and optB88-vdW are close kin, so their agreement shows little. Gases are ideal, with their translation, rigid rotation, symmetry number and spin. Vibrations from the clean face are r²SCAN+rVV10's harmonic ones for the same sort of state without the inhibitor, so they leave out any entropy that crowding takes. Estimated vibrations come from a rule of ours, which turns a gas's rigid motions into soft vibrations and is fitted to calculated ones, so their prefactors are only typical ones. On 919 calculated states, most of them outside that fit, it misses the free energy's thermal part by 12% on average (about 13-fold in a rate at 280 °C), and by far more with bulky ligands, so it's shifted to match a like calculated state where there is one. Every site is taken to cover 0.2 nm², to match the calculated one, to ignore its neighbours and to trap each molecule that strikes it while it's empty. Desorption follows from that by detailed balance. “At once” marks a constant over kT/h, about 10¹³ s⁻¹, where this theory fails and no spread is given. A reaction's rate is how fast an unreacted site is converted for good, if that were its only reaction. A product can fall back until its by-product leaves, or until a further step uses it up, which is assumed to take a second. Only the time that a site spends unreacted is counted, so a rate can exceed that step's. The rate includes the wait for a molecule, so it can't exceed the collisions, and methods that all reach that limit may still differ on the barrier. Tunnelling, other conformers and a weakly bound molecule's free gliding are left out, so the spread isn't the whole error. These are single steps on an ideal face, and not rates of growth."}, "known_errors": ["This method's transition states missed our check against measurements: r²SCAN+rVV10 put 18 of 19, mostly of small molecules on silicon and metals, lower against the gas than experiments do, and was off by 0.38 eV on average (76% of their mean size, or 3.7 decades in a rate at 250 °C), and rev-vdW-DF2 by 0.30 eV (59%). A second check judged r²SCAN+rVV10's mean errors by pass marks that we fixed beforehand. Its measurements are mostly of small molecules, and its desorptions mostly of weakly bound ones, near 200 K. The 55 free-energy barriers to desorption from metals were 22% off, mostly too high, which passes, but is no better than guessing one value for all (rev-vdW-DF2 was 30% off, mostly too low, and misses). Without Au and Ag r²SCAN+rVV10's error is 32%, which would miss. The 31 on bare oxides and graphite were 18% off, which passes (rev-vdW-DF2 was 29% off, and misses). The 20 prefactors of desorption were 1.5 decades off, mostly too high, which only just passes, but is no better than guessing one value for all. The 16 free-energy barriers to a first reaction on metals were 26% off, mostly too low, which misses (rev-vdW-DF2 was 26% off, mostly too low, and misses). The 14 free-energy barriers to a layer's decomposition on metals were 51% off, mostly too high, which misses, and is no better than guessing one value for all (rev-vdW-DF2 was 50% off, and misses). The worst was four times too high, in a perfect layer that left its fragments no free site, and 3 more layers gave no value. The 10 chances that a precursor reacts at a collision were 4.2 decades off, too high in 8, which misses, and is no better than guessing one value for all (rev-vdW-DF2 was 4.0 decades off, too high in 8, and misses). About half of those references are our estimates from the dose that saturates a face, whereas the calculation is for its best site. The 12 chances that H₂ or CH₄ reacts at a collision with a metal were 1.6 decades off, too high in 12, which passes (rev-vdW-DF2 was 1.0 decades off, too high in 10, and passes). The 43 full layers' densities were 27% off, which misses. On metals the outcome was right for 42 of 43 molecules that react on heating, and 18 of 27 that leave whole, which misses. Another 5 of its slowest cases hadn't ended. No rate was checked for a precursor of Mo, Ru or Hf, on a native oxide, or for any precursor on a layer.", "The layer is one packing in a small periodic cell, on an ideal slab, and a missing molecule repeats in every cell. A real layer has a range of gaps, and boundaries and dirt, and can spread aside to make room. A co-reactant can also change it, as by hydrolysing a silane's remaining ligands. So these numbers don't say whether a real film grows. No barrier in a layer has been checked against a measurement.", "Forty cases on layers were searched again, from another seed and with twice the effort. In r²SCAN+rVV10, 76 bound states moved by 0.06 eV on average (5% of the binding), and three were lower by 0.2 to 0.9 eV. 126 reactions' tops moved by 0.15 eV (13% of their mean distance from the gas's level): 12 were lower by 0.2 to 1.3 eV, and 14 higher by 0.2 to 1.0. So the fastest rate at 250 °C moved over a hundredfold on 17 of 75 faces. Both searches share their potentials and their rules for sites, and can miss the same path.", "Outside the rates, energies are electronic ones, extrapolated to no smearing, with no zero-point, thermal or entropy terms and no spin–orbit coupling. They hold for this slab and coverage, and the slab's size wasn't varied for this case.", "These are calculated steps on ideal slabs, and no forecast of whether or where a film grows, even where the methods agree. A rule that we built on such steps called 22 of 50 published cases of selective deposition rightly (44%), where always saying “no selectivity” gets 25."], "on_the_full_layer": {"the_layer_alone": {"room_above_the_roomiest_site_Å": 2.3, "work_function_eV": 2.38, "dipole_e_Å": 2.19}, "binding": {"value": {"quantity": "adsorption energy of the whole precursor, which is negative where it binds", "eV": {"r²SCAN+rVV10": -0.5, "optB88-vdW": -0.64, "rev-vdW-DF2": -0.45}, "agreement": "The slab's 3 methods with dispersion agree on the sign, and span 0.19 eV, or 38% of r²SCAN+rVV10's value."}, "held_by": "no bond or hydrogen bond, going by distances", "shortest_distances_Å": {"its Hf to an inhibitor's H": 3.09}, "height_of_its_Hf_above_the_undisturbed_layer's_highest_heavy_atom_Å": 1.4, "bader_charge_of_the_bound_molecule_e": -0.15, "notes_on_the_results": {"doubts": ["The search met a form of the layer that lies 0.22 eV below the one that it was given, and its energies count from that."]}}, "reactions": [{"sort": "scission of its Hf–Cl bond", "equation": "HfCl₄ → HfCl₃* + Cl*"}, {"sort": "an attack at the O that anchors the inhibitor, with a ligand going to the face's W", "equation": "[C₂H₅O]* + HfCl₄ → Cl* + [C₂H₅O]HfCl₃", "outcome": "DFT converged a saddle. On the way in between the inhibitors, the potential found no hump that lay above both its own top of the reaction and a level 1.1 eV under the gas.", "doubts": ["Some of these results are doubtful; see the notes after them."], "values": [{"quantity": "energy of the saddle, from the layer and the gas apart", "eV": {"r²SCAN+rVV10": 0.38, "optB88-vdW": 0.34, "rev-vdW-DF2": 0.56}, "agreement": "The slab's 3 methods with dispersion agree on the sign, and span 0.22 eV, or 58% of r²SCAN+rVV10's value."}, {"quantity": "barrier, from the bound precursor to the saddle", "eV": {"r²SCAN+rVV10": 0.88, "optB88-vdW": 0.98, "rev-vdW-DF2": 1.01}, "agreement": "The slab's 3 methods with dispersion span 0.13 eV, or 15% of r²SCAN+rVV10's value."}, {"quantity": "reaction energy with its last product in the gas, from the layer and the gas apart", "eV": {"r²SCAN+rVV10": -0.55, "optB88-vdW": -0.48, "rev-vdW-DF2": -0.56}, "agreement": "The slab's 3 methods with dispersion agree on the sign, and span 0.08 eV, or 15% of r²SCAN+rVV10's value."}], "states": [{"state": "the reaction's top", "energy_eV": 0.38, "lengths_Å": {"Hf159–O151": 3.11, "Hf159–Cl160": 2.37, "Cl160–W82": 3.11}, "height_of_its_Hf_above_the_undisturbed_layer's_highest_heavy_atom_Å": -0.8, "bonded_neighbours_Å": {"W82": "10 W at 2.64 to 3.20", "O151": "C152 1.40, W66 2.04", "Hf159": "Cl161 2.32, Cl162 2.32, Cl163 2.35, Cl160 2.37", "Cl160": "Hf159 2.37"}, "bader_charges_e": {"W82": 0.0, "O151": -1.2, "Hf159": 2.37, "Cl160": -0.67}, "work_function_eV": 3.15, "dipole_e_Å": 1.56}, {"state": "the surface without what leaves", "energy_eV": -0.55, "lengths_Å": {"Cl160–W82": 2.75}, "bonded_neighbours_Å": {"W82": "10 W at 2.64 to 3.19, Cl160 2.75", "Cl160": "W66 2.53, W78 2.69, W82 2.75"}, "bader_charges_e": {"W82": 0.05, "Cl160": -0.7}, "work_function_eV": 2.48, "dipole_e_Å": 2.11}], "notes_on_the_results": {"doubts": ["The surface without what leaves was built afresh from the undisturbed layer, which gave a lower form than the search's own. No path to that form was searched.", "In DFT its products didn't keep the equation's bonds while they lay together on the surface, so only their energy apart is given.", "The search met a form of the layer that lies 0.22 eV below the one that it was given, and its energies count from that."]}}], "rates": {"celsius": [150, 250, 350], "gas_pressure_Pa": 10, "log10_collisions_with_a_site_per_second": [4.2, 4.1, 4.1], "the_whole_molecule": {"vibrations": "estimated", "entropy_of_adsorption_J_per_mol_K_at_250_C_and_1_bar": -164, "desorption": {"log10_prefactor_per_second_at_250_C": 16.5, "arrhenius_activation_energy_eV_at_250_C": {"r²SCAN+rVV10": 0.38, "optB88-vdW": 0.53}, "log10_rate_constant_per_second": {"r²SCAN+rVV10": [11.9, 12.8, "at once"], "rev-vdW-DF2": [12.4, "at once", "at once"], "optB88-vdW": [10.2, 11.4, 12.2], "spread": [2.2, null, null]}}, "log10_share_of_sites_taken_if_it_did_not_react": {"r²SCAN+rVV10": [-7.7, -8.7, -9.3], "rev-vdW-DF2": [-8.3, -9.1, -9.6], "optB88-vdW": [-6.0, -7.3, -8.1], "spread": [2.3, 1.8, 1.5]}}, "reactions": [{"equation": "HfCl₄ → HfCl₃* + Cl*"}, {"equation": "[C₂H₅O]* + HfCl₄ → Cl* + [C₂H₅O]HfCl₃, where the inhibitor's group is in square brackets", "vibrations": "estimated", "over_its_transition_state_from_the_bound_molecule": {"log10_prefactor_per_second_at_250_C": 11.3, "log10_rate_constant_per_second": {"r²SCAN+rVV10": [0.9, 2.9, 4.2], "rev-vdW-DF2": [-0.7, 1.6, 3.1], "optB88-vdW": [-0.3, 1.9, 3.4], "spread": [1.6, 1.3, 1.1]}}, "log10_rate_per_site_per_second_if_it_were_the_only_reaction": {"r²SCAN+rVV10": [-6.8, -5.8, -5.1], "rev-vdW-DF2": [-9.0, -7.5, -6.5], "optB88-vdW": [-6.3, -5.4, -4.7], "spread": [2.7, 2.1, 1.8]}}]}}, "on_the_layer_with_one_molecule_missing": {"the_layer_alone": {"room_above_the_roomiest_site_Å": 4.9, "work_function_eV": 3.13, "dipole_e_Å": 1.57}, "binding": {"value": {"quantity": "adsorption energy of the whole precursor, which is negative where it binds", "eV": {"r²SCAN+rVV10": -3.29, "optB88-vdW": -2.98, "rev-vdW-DF2": -2.94}, "agreement": "The slab's 3 methods with dispersion agree on the sign, and span 0.35 eV, or 11% of r²SCAN+rVV10's value."}, "held_by": "bonding of its Hf to the face's W and bonding of its Cl to the face's W", "shortest_distances_Å": {"its Cl to the face's W": 2.52, "its Hf to the face's W": 2.8}, "height_of_its_Hf_above_the_undisturbed_layer's_highest_heavy_atom_Å": -2.2, "bader_charge_of_the_bound_molecule_e": -0.8}, "reactions": [{"sort": "scission of its Hf–Cl bond", "equation": "HfCl₄ → HfCl₃* + Cl*", "outcome": "DFT converged a saddle, which in the learned potential leads from the whole precursor to the products. On the way in between the inhibitors, the potential found no hump that lay above both its own top of the reaction and a level 1.1 eV under the gas.", "values": [{"quantity": "energy of the saddle, from the layer and the gas apart", "eV": {"r²SCAN+rVV10": -3.12, "optB88-vdW": -2.79, "rev-vdW-DF2": -2.76}, "agreement": "The slab's 3 methods with dispersion agree on the sign, and span 0.36 eV, or 12% of r²SCAN+rVV10's value."}, {"quantity": "barrier, from the bound precursor to the saddle", "eV": {"r²SCAN+rVV10": 0.17, "optB88-vdW": 0.2, "rev-vdW-DF2": 0.18}, "agreement": "The slab's 3 methods with dispersion span 0.03 eV, or 18% of r²SCAN+rVV10's value."}, {"quantity": "that top less the same reaction's on the clean face, each from its own reactants apart, in its own cell and at its own best site, which needn't be the same one", "eV": {"r²SCAN+rVV10": -0.1, "optB88-vdW": -0.34, "rev-vdW-DF2": -0.14}, "agreement": "The slab's 3 methods with dispersion agree on the sign, and span 0.24 eV, or 240% of r²SCAN+rVV10's value."}, {"quantity": "reaction energy with all the products on the surface, from the layer and the gas apart", "eV": {"r²SCAN+rVV10": -3.21, "optB88-vdW": -2.82, "rev-vdW-DF2": -2.82}, "agreement": "The slab's 3 methods with dispersion agree on the sign, and span 0.39 eV, or 12% of r²SCAN+rVV10's value."}], "states": [{"state": "the reaction's top", "energy_eV": -3.12, "lengths_Å": {"Hf122–Cl126": 3.12, "Cl126–W68": 2.69}, "height_of_its_Hf_above_the_undisturbed_layer's_highest_heavy_atom_Å": -2.2, "bonded_neighbours_Å": {"W68": "10 W at 2.66 to 3.19, Cl126 2.69", "Hf122": "Cl123 2.39, Cl125 2.45, Cl124 2.46, Cl126 3.12, W83 2.76, W66 2.99, W67 3.09, W78 3.22", "Cl126": "W67 2.50, W68 2.69, Hf122 3.12"}, "bader_charges_e": {"W68": 0.09, "Hf122": 1.86, "Cl126": -0.67}, "work_function_eV": 3.6, "dipole_e_Å": 1.19}, {"state": "the products on the surface", "energy_eV": -3.21, "lengths_Å": {"Hf122–Cl126": 3.66, "Cl126–W68": 2.62}, "height_of_its_Hf_above_the_undisturbed_layer's_highest_heavy_atom_Å": -2.2, "bonded_neighbours_Å": {"W68": "Cl126 2.62, 10 W at 2.68 to 3.17", "Hf122": "Cl123 2.38, Cl125 2.43, Cl124 2.45, W83 2.78, W66 2.97, W67 3.15, W78 3.16", "Cl126": "W67 2.49, W68 2.62, W72 2.65"}, "bader_charges_e": {"W68": 0.08, "Hf122": 1.83, "Cl126": -0.67}, "work_function_eV": 3.49, "dipole_e_Å": 1.28}], "positions_Å": {"the reaction's top": "W66 5.48 -3.28 12.70; W67 5.18 -0.56 12.64; W68 5.05 2.21 12.71; W78 2.97 -4.26 12.80; Hf122 3.94 -2.13 15.00; Cl123 3.15 -1.08 17.00; Cl124 2.93 -4.34 15.38; Cl125 6.19 -3.08 15.21; Cl126 5.42 0.61 14.84"}}, {"sort": "the reaction of a pose as DFT relaxed it", "equation": "HfCl₄ → its products* (Hf–Cl parted)", "outcome": "A pose that the learned potential had reached from the gas, with springs keeping the precursor whole, reacted as DFT relaxed it. No barrier before that pose was searched for.", "values": [{"quantity": "reaction energy with all the products on the surface, from the layer and the gas apart", "eV": {"r²SCAN+rVV10": -2.82, "optB88-vdW": -2.53, "rev-vdW-DF2": -2.48}, "agreement": "The slab's 3 methods with dispersion agree on the sign, and span 0.34 eV, or 12% of r²SCAN+rVV10's value."}], "states": [{"state": "the products on the surface", "energy_eV": -2.82, "height_of_its_Hf_above_the_undisturbed_layer's_highest_heavy_atom_Å": -2.1, "bonded_neighbours_Å": {"Hf122": "Cl126 2.37, Cl123 2.40, Cl124 2.42, W66 2.80, W65 3.07, W82 3.20, W71 3.53"}, "bader_charges_e": {"Hf122": 1.93}, "work_function_eV": 3.65, "dipole_e_Å": 1.14}]}], "not_searched": ["No further reaction was searched, since in the learned potential the precursor reacts freely with the face itself."], "rates": {"celsius": [150, 250, 350], "gas_pressure_Pa": 10, "log10_collisions_with_a_site_per_second": [4.2, 4.1, 4.1], "the_whole_molecule": {"vibrations": "estimated", "entropy_of_adsorption_J_per_mol_K_at_250_C_and_1_bar": -200, "desorption": {"log10_prefactor_per_second_at_250_C": 18.3, "arrhenius_activation_energy_eV_at_250_C": {"r²SCAN+rVV10": 3.23, "rev-vdW-DF2": 2.88, "optB88-vdW": 2.92}, "log10_rate_constant_per_second": {"r²SCAN+rVV10": [-20.1, -12.8, -7.8], "rev-vdW-DF2": [-16.0, -9.4, -5.0], "optB88-vdW": [-16.5, -9.9, -5.3], "spread": [4.1, 3.4, 2.8]}}, "log10_share_of_sites_taken_if_it_did_not_react": {"r²SCAN+rVV10": [0.0, 0.0, 0.0], "rev-vdW-DF2": [0.0, 0.0, 0.0], "optB88-vdW": [0.0, 0.0, 0.0], "spread": [0.0, 0.0, 0.0]}}, "reactions": [{"equation": "HfCl₄ → HfCl₃* + Cl*", "note": "By r²SCAN+rVV10 at 150 °C its product mostly falls back, so its rate rests on the assumed further step, and would be higher if that is quicker, as when its parts move apart on the metal or one of them desorbs.", "vibrations": "from the clean face and estimated", "over_its_transition_state_from_the_bound_molecule": {"log10_prefactor_per_second_at_250_C": 13.1, "arrhenius_activation_energy_eV_at_250_C": {"r²SCAN+rVV10": 0.21, "rev-vdW-DF2": 0.23, "optB88-vdW": 0.24}, "log10_rate_constant_per_second": {"r²SCAN+rVV10": [10.6, 11.1, 11.4], "rev-vdW-DF2": [10.4, 10.9, 11.3], "optB88-vdW": [10.2, 10.8, 11.2], "spread": [0.4, 0.3, 0.2]}}, "log10_reverse_rate_constant_per_second": {"r²SCAN+rVV10": [11.5, 11.7, 11.9], "rev-vdW-DF2": [11.9, 12.0, 12.1], "optB88-vdW": [12.2, 12.3, 12.3], "spread": [0.7, 0.6, 0.4]}, "log10_rate_of_first_reaching_its_product_per_site_per_second": {"r²SCAN+rVV10": [4.2, 4.1, 4.1], "rev-vdW-DF2": [4.2, 4.1, 4.1], "optB88-vdW": [4.2, 4.1, 4.1], "spread": [0.0, 0.0, 0.0]}, "log10_rate_per_site_per_second_if_it_were_the_only_reaction": {"r²SCAN+rVV10": [-0.9, -0.6, -0.5], "rev-vdW-DF2": [-1.4, -1.1, -0.8], "optB88-vdW": [-1.9, -1.5, -1.2], "spread": [1.0, 0.9, 0.7]}}, {"equation": "HfCl₄ → its products* (Hf–Cl parted)", "note": "No barrier was found on the path to its product. By r²SCAN+rVV10 at 150 °C its product mostly falls back, so its rate rests on the assumed further step, and would be higher if that is quicker.", "vibrations": "estimated", "log10_rate_per_site_per_second_if_it_were_the_only_reaction": {"r²SCAN+rVV10": [-5.6, -4.4, -3.6], "rev-vdW-DF2": [-5.5, -4.3, -3.6], "optB88-vdW": [-5.4, -4.3, -3.5], "spread": [0.2, 0.1, 0.1]}}]}}, "run_times": ["annealing of the layer with the learned potential PET-MAD and D3(BJ), 2 runs (121 to 158 atoms): 419 to 1,307 s each on 16 vCPUs (AMD EPYC).", "search for the precursor's poses on the layer with the learned potential PET-MAD and D3(BJ), 2 runs (126 to 163 atoms): 619 to 958 s each on 16 vCPUs (AMD EPYC, Intel Xeon).", "search for the precursor's reaction in the layer with the learned potential PET-MAD and D3(BJ), 3 runs (126 to 163 atoms): 1,422 to 4,406 s each on 16 vCPUs (AMD EPYC).", "r²SCAN+rVV10 relaxation of a molecule in the DFT code, with the learned potential PET-MAD choosing the steps, 2 runs (5 to 12 atoms): 19 to 116 s each on 8 vCPUs (AMD EPYC, Intel Xeon).", "r²SCAN+rVV10 single point of a molecule in the DFT code, with a search for lower electronic states, 2 runs (5 to 12 atoms): 35 to 124 s each on 8 vCPUs (AMD EPYC, Intel Xeon).", "r²SCAN+rVV10 relaxation, with the learned potential PET-MAD choosing the steps, 15 runs (121 to 163 atoms): 133 to 1,094 s each on 16 vCPUs (AMD EPYC, Intel Xeon).", "anneals by molecular dynamics, and relaxations with a learned potential, and not DFT, 6 runs (126 to 163 atoms): 124 to 181 s each on one shared H100.", "r²SCAN+rVV10 single point, with a search for lower electronic states, 15 runs (121 to 163 atoms): 983 to 6,343 s each on 16 vCPUs (AMD EPYC, Intel Xeon).", "r²SCAN+rVV10 held relaxation, with the learned potential PET-MAD choosing the steps, 2 runs (163 atoms): 202 to 556 s each on 16 vCPUs (AMD EPYC, Intel Xeon).", "r²SCAN+rVV10 search for a saddle in the DFT code, with the learned potential PET-MAD choosing the steps, 4 runs (126 to 163 atoms): 468 to 1,193 s each on 16 vCPUs (AMD EPYC, Intel Xeon).", "rev-vdW-DF2 single point, with a search for lower electronic states, 15 runs (121 to 163 atoms): 437 to 3,523 s each on 16 vCPUs (AMD EPYC, Intel Xeon).", "optB88-vdW single point, with a search for lower electronic states, 15 runs (121 to 163 atoms): 389 to 3,758 s each on 16 vCPUs (AMD EPYC, Intel Xeon).", "rev-vdW-DF2 single point of a molecule in the DFT code, with a search for lower electronic states, 2 runs (5 to 12 atoms): 25 to 51 s each on 8 vCPUs (AMD EPYC).", "optB88-vdW single point of a molecule in the DFT code, with a search for lower electronic states, 2 runs (5 to 12 atoms): 25 to 51 s each on 8 vCPUs (AMD EPYC)."]}